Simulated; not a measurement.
{"formula": "ZrTa2Nb6", "space_group": "C2/m", "property": "electric field gradients and quadrupole couplings", "method": {"name": "r²SCAN", "program": "dft", "known_error": "In our tests on 74 crystals, 83 quadrupole couplings of various elements lay typically 10% from the measured ones, and within 25% four times in five, though small ones can be far off."}, "notes": ["The gradients are for atoms at rest. Vzz is the tensor's principal value of largest size. A coupling is the size of eQVzz/h, for the isotope's tabulated quadrupole moment Q (Stone, IAEA, INDC(NDS)-0833, 2021). A site's number counts its element's sites in the structure's order.", "Spin–orbit coupling is left out, which can move the gradients at and beside Ta. In our tests it moved some heavy elements' by next to nothing, and Bi's in Bi₂Se₃ by over half."], "caution": "Some of these results are doubtful; see the notes after them.", "values": {"sites": {"Zr": {"Vzz_1e21_V_per_m2": -3.52, "asymmetry": 0.72, "isotope": "91Zr", "quadrupole_coupling_size_MHz": 15.0, "highest_NQR_line_MHz": 4.15}, "Ta": {"Vzz_1e21_V_per_m2": 6.2, "asymmetry": 0.43, "isotope": "181Ta", "quadrupole_coupling_size_MHz": 475, "highest_NQR_line_MHz": 99.8}, "Nb1": {"Vzz_1e21_V_per_m2": 3.44, "asymmetry": 0.28, "Vzz_axis": "along its bonds to Nb and Zr", "isotope": "93Nb", "quadrupole_coupling_size_MHz": 26.6, "highest_NQR_line_MHz": 4.41}, "Nb2": {"Vzz_1e21_V_per_m2": 2.39, "asymmetry": 0.74, "Vzz_axis": "at 32° to its shortest bond (to Nb)", "isotope": "93Nb", "quadrupole_coupling_size_MHz": 18.5, "highest_NQR_line_MHz": 2.94}, "Nb3": {"Vzz_1e21_V_per_m2": -1.28, "asymmetry": 0.03, "Vzz_axis": "towards a neighbouring Nb", "isotope": "93Nb", "quadrupole_coupling_size_MHz": 9.87, "highest_NQR_line_MHz": 1.65}}}, "structure": {"cell": {"a": 13.648, "b": 4.726, "c": 5.556, "beta": 111.63}, "sites": [["Zr", "2a", 0, 0, 0], ["Ta", "4i", 0.1143, 0, 0.5741], ["Nb", "4i", 0.2304, 0, 0.1269], ["Nb", "4i", 0.3354, 0, 0.6683], ["Nb", "4i", 0.4449, 0, 0.2303]], "relaxed_in": "r²SCAN", "starting_structure": "a calculated one from the Alexandria database"}, "ground_state": {"method": "r²SCAN", "program": "dft", "energy_above_hull_meV_per_atom": 40, "magnetic_order": "none"}, "notes_on_the_results": {"notes": ["At Nb3, a coarser mesh of k-points changes the gradient by 6%.", "By Löwdin's projections, Nb1's d orbitals hold 4.36 electrons, and dxy + dx²−y² − (dxz + dyz)/2 − dz² is −0.03, with z along the axis of Vzz; Nb2's d orbitals hold 4.39 electrons, and dxy + dx²−y² − (dxz + dyz)/2 − dz² is −0.03, with z along the axis of Vzz; Nb3's d orbitals hold 4.44 electrons, and dxy + dx²−y² − (dxz + dyz)/2 − dz² is +0.03, with z along the axis of Vzz. These counts move charge from anions to cations, so they compare only between sites with like neighbours, and to about 0.03 electron. A positive imbalance makes Vzz more positive, but uneven p orbitals, which aren't counted, often outweigh it.", "At Zr and Ta, a coarser mesh of k-points may change the gradient by up to a quarter, or by 0.04 × 10²¹ V/m² where it is small."]}, "run_times": {"this_property": ["r²SCAN single point with electric field gradients, 2 runs (9 atoms): 19 s (1,125 k-points) and 32 s (2,700 k-points) on 16 vCPUs (AMD EPYC).", "r²SCAN single point (9 atoms, 576 k-points): 17 s on 16 vCPUs (AMD EPYC).", "Together these used 18 vCPU-minutes."]}}